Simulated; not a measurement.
{"formula": "La2Pt4GaGe3", "space_group": "P-4m2", "property": "electric field gradients and quadrupole couplings", "method": {"name": "r²SCAN", "program": "dft", "known_error": "These runs use's own PAW data, which differ from the ground state's."}, "notes": ["The gradients are for atoms at rest. Vzz is the tensor's principal value of largest size. A coupling is the size of eQVzz/h, for the isotope's tabulated quadrupole moment Q (Stone, IAEA, INDC(NDS)-0833, 2021). A site's number counts its element's sites in the structure's order.", "Spin–orbit coupling is left out, which can move the gradients at and beside Pt. In our tests it moved some heavy elements' by next to nothing, and Bi's in Bi₂Se₃ by over half."], "caution": "Some of these results are doubtful; see the notes after them.", "structure": {"cell": {"a": 4.384, "c": 10.122}, "sites": [["La", "2g", 0, 0.5, 0.2535], ["Pt", "1a", 0, 0, 0], ["Pt", "1b", 0.5, 0.5, 0], ["Pt", "2g", 0, 0.5, 0.6267], ["Ga", "1c", 0.5, 0.5, 0.5], ["Ge", "1d", 0, 0, 0.5], ["Ge", "2g", 0, 0.5, 0.8719]], "relaxed_in": "r²SCAN", "starting_structure": "a calculated one from the Alexandria database"}, "values": {"sites": {"La": {"Vzz_1e21_V_per_m2": 3.72, "asymmetry": 0.58, "isotope": "139La", "quadrupole_coupling_size_MHz": 18.5, "highest_NQR_line_MHz": 3.83}, "Pt1": {"Vzz_1e21_V_per_m2": 1.91, "asymmetry": 0.0, "Vzz_axis": "along c"}, "Pt2": {"Vzz_1e21_V_per_m2": 1.65, "asymmetry": 0.0, "Vzz_axis": "along c"}, "Pt3": {"Vzz_1e21_V_per_m2": 4.32, "asymmetry": 0.96, "Vzz_axis": "at right angles to c"}, "Ga": {"Vzz_1e21_V_per_m2": -4.61, "asymmetry": 0.0, "isotope": "69Ga", "quadrupole_coupling_size_MHz": 19.1, "highest_NQR_line_MHz": 9.53}, "Ge1": {"Vzz_1e21_V_per_m2": -5.05, "asymmetry": 0.0, "isotope": "73Ge", "quadrupole_coupling_size_MHz": 24.0, "highest_NQR_line_MHz": 3.99}, "Ge2": {"Vzz_1e21_V_per_m2": -1.14, "asymmetry": 0.21, "isotope": "73Ge", "quadrupole_coupling_size_MHz": 5.42, "highest_NQR_line_MHz": 0.901}}}, "ground_state": {"method": "r²SCAN", "program": "dft", "energy_above_hull_meV_per_atom": 0, "magnetic_order": "none"}, "notes_on_the_results": {"notes": ["At Pt2, a coarser mesh of k-points changes the gradient by 7%.", "At Pt3, a coarser mesh of k-points changes the gradient by 6%.", "By Löwdin's projections in the DFT code, Pt1's d orbitals hold 9.00 electrons, and dxy + dx²−y² − (dxz + dyz)/2 − dz² is 0.00, with z along the axis of Vzz; Pt2's d orbitals hold 9.00 electrons, and dxy + dx²−y² − (dxz + dyz)/2 − dz² is 0.00, with z along the axis of Vzz; Pt3's d orbitals hold 8.95 electrons, and dxy + dx²−y² − (dxz + dyz)/2 − dz² is +0.01, with z along the axis of Vzz. These counts move charge from anions to cations, so they compare only between sites with like neighbours, and to about 0.03 electron. A positive imbalance makes Vzz more positive, but uneven p orbitals, which aren't counted, often outweigh it.", "The gradient at Pt1, Pt2 and Pt3 is what is left of large parts that cancel.", "At La, Ga, Ge1 and Ge2, a coarser mesh of k-points may change the gradient by up to a quarter, or by 0.04 × 10²¹ V/m² where it is small.", "We haven't compared a gradient at Pt1, Pt2 and Pt3 with measurement, so the known error doesn't cover it.", "Where the asymmetry is near 1, Vzz's sign and axis say little."]}, "run_times": {"this_property": ["r²SCAN single point with electric field gradients (10 atoms, 2,028 k-points): 2.7 min on 4 vCPUs (Intel Xeon).", "r²SCAN single point with electric field gradients on a coarser k-mesh as a check (10 atoms, 968 k-points): 46 s on 4 vCPUs (Intel Xeon).", "r²SCAN single point (10 atoms, 432 k-points): 41 s on 4 vCPUs (AMD EPYC).", "Together these used 17 vCPU-minutes."]}}